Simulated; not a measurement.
{"material": "amorphous Hf₅₉La₃₂Sr₉ oxide", "nominal_atomic_percent": {"Hf": 21.45, "La": 11.64, "O": 63.64, "Sr": 3.27}, "how_its_cells_were_made": "The learned potential PET-MAD-S 1.6 cooled 6 melts of about 103 atoms (starting temperature 4400 to 4500 K) at 97 to 300 K/ps, with its pressure corrected to DFT's, to 45% of their starting temperature, and then to 300 K in a few ps. VASP, in r²SCAN+rVV10 without spin, then relaxed each glass's atoms and volume at 0 K. Springs kept the hot anions from pairing. So fast a quench leaves more disorder than a real glass has, and the composition may really crystallise or unmix.", "cell": "Number 1 of 6. One cell's values scatter about the glass's.", "atoms_in_the_cell": {"Hf": 22, "La": 12, "O": 65, "Sr": 3}, "structure": {"method": "A learned potential's quench, last relaxed in r²SCAN+rVV10 by our DFT code.", "cubic_cell_side_angstrom": 11.302, "positions_angstrom": {"Hf": [[7.85, 6.32, 1.71], [5.14, 5.29, 3.84], [7.17, 7.17, 10.11], [8.97, 11.16, 11.06], [4.58, 5.78, 0.14], [8.54, 4.93, 7.27], [0.45, 1.48, 10.19], [8.77, 8.09, 6.52], [5.83, 6.71, 7.38], [3.92, 0.71, 2.93], [0.2, 10.15, 8.25], [3.02, 6.84, 5.73], [5.71, 9.36, 0.68], [8.36, 3.41, 4.04], [6.44, 10.06, 8.14], [5.9, 3.85, 8.88], [9.8, 9.08, 2.97], [2.37, 3.17, 4.43], [8.15, 1.62, 8.38], [7.18, 0.46, 2.35], [0.55, 6.73, 7.58], [2.15, 10.69, 0.53]], "La": [[2.9, 0.82, 7.8], [11.12, 1.63, 2.51], [3.5, 8.72, 9.33], [10.69, 8.07, 11.08], [2.81, 4.43, 8.73], [9.1, 3.77, 10.94], [2.52, 7.69, 2.15], [5.54, 9.21, 4.62], [1.49, 10.1, 4.6], [8.81, 0.01, 5.35], [11.06, 2.85, 6.71], [4.98, 1.33, 10.82]], "O": [[6.52, 4.09, 4.52], [10.67, 10.75, 3.8], [6.0, 9.02, 10.0], [1.8, 10.89, 9.76], [0.45, 0.98, 8.16], [9.65, 1.5, 10.01], [3.18, 8.33, 4.43], [7.11, 2.6, 9.99], [4.09, 10.4, 11.24], [7.0, 10.97, 0.43], [9.62, 9.72, 1.06], [9.53, 1.27, 7.05], [11.26, 3.04, 0.2], [2.69, 6.81, 7.71], [7.3, 9.48, 6.18], [9.63, 7.18, 2.04], [9.52, 3.65, 8.51], [4.64, 3.88, 10.53], [7.94, 10.14, 3.36], [5.41, 10.34, 2.51], [0.97, 3.84, 3.18], [4.66, 2.39, 8.3], [4.43, 7.76, 0.75], [7.49, 6.43, 6.28], [2.65, 5.69, 10.87], [1.9, 1.23, 3.85], [9.02, 6.35, 10.77], [7.22, 5.5, 8.74], [6.91, 0.55, 7.11], [1.83, 10.08, 6.99], [10.18, 9.57, 6.86], [6.68, 5.5, 0.24], [4.13, 2.72, 3.75], [5.06, 6.72, 5.37], [0.32, 0.33, 0.55], [6.43, 6.61, 3.04], [0.97, 6.88, 5.65], [8.84, 1.25, 1.44], [1.66, 8.72, 0.31], [2.16, 2.43, 9.79], [0.47, 8.33, 3.08], [7.22, 3.27, 7.32], [10.23, 10.06, 9.85], [7.39, 1.57, 4.08], [8.7, 4.45, 2.37], [0.67, 8.23, 8.93], [2.16, 2.8, 6.38], [7.78, 11.09, 9.33], [7.56, 8.11, 8.33], [9.84, 6.58, 7.48], [9.33, 7.98, 4.64], [4.08, 5.3, 2.06], [4.84, 4.95, 7.45], [4.65, 10.86, 8.64], [9.37, 4.46, 5.48], [9.95, 2.18, 4.42], [4.34, 11.28, 4.83], [3.14, 5.15, 4.68], [5.53, 1.51, 1.83], [5.15, 6.65, 9.55], [2.66, 10.25, 2.48], [7.29, 8.04, 0.71], [4.98, 8.54, 7.31], [0.68, 4.84, 7.96], [2.96, 1.28, 1.1]], "Sr": [[10.77, 6.01, 3.9], [2.26, 3.66, 0.91], [5.57, 2.13, 5.81]]}}, "density": {"method": "The volume that VASP's r²SCAN+rVV10 gave after the learned potential's quench.", "known_error": "It was 4% from the measured density (root mean square) in 45 oxide glasses and dense films.", "g_per_cm3": 7.93}, "thermal_conductivity": {"method": "Calculated by the harmonic theory of Allen and Feldman, in r²SCAN+rVV10 without spin, by our plane-wave PAW DFT code. That relaxed the cell's atoms again at its volume, to 0.003 eV/Å, and found its force constants by perturbation theory, at 500 eV and Γ. They were interpolated to 4×4×4 wavevectors, with the long-ranged forces of the Born charges. A mode's diffusivity sums its couplings to the others by the heat flux, and we gave that sum's delta function a Gaussian's standard deviation of 0.94 meV, which is four spacings of the lower half of the modes. The modes have Bose–Einstein statistics, and the structure is frozen at every temperature. Anharmonicity, the long free paths of sound waves, any electrons' heat and a film's interfaces are left out.", "known_error": "It usually reads low, and it failed its check on films. For about 55 bulk oxide glasses at room temperature, it gave a median 0.8 of the measured value, and 0.65 to 1.1 for eight in ten. About a quarter of those were measured as diffusivities, which we multiplied by our own heat capacities. For 19 oxide and nitride films the median was 0.8 too, but that range was 0.5 to 1.6, and it predicted the changes between one laboratory's films no better than assuming none. In–Zn and In–Ga–Zn oxides read 0.45 to 0.75, and no oxide of Hf or Zr could be checked. Other temperatures are nearly unchecked, and the cold values can be much lower still, as Si₃N₄'s was at 100 K.", "at_300_k_w_per_m_k": 0.739, "along_x_y_and_z_at_300_k_w_per_m_k": [0.759, 0.723, 0.734], "by_temperature_w_per_m_k": {"100 K": 0.391, "150 K": 0.527, "200 K": 0.625, "250 K": 0.692, "300 K": 0.739, "400 K": 0.795, "500 K": 0.825, "600 K": 0.843}}, "dielectric_response": {"method": "Perturbation theory in r²SCAN+rVV10 by our DFT code, on a shifted 2×2×2 mesh, with the ions' part from the harmonic modes at Γ. One soft mode can dominate that part in a cell.", "known_error": "These weren't themselves checked against measurements. In 356 oxide cells both constants were a median 2% above those of a method in VASP, whose static constant erred by about 25% against measured oxides. That one was 1.6 to 1.8 times too high for five of nine films with much La or Zr, and only 0.4 to 0.6 of the four highest measured constants, those of Nb₂O₅, SrTa₂O₆, LaLuO₃ and a bismuth borate.", "electronic_dielectric_constant": 4.2, "static_dielectric_constant": 20.6, "mean_born_charges_e": {"Hf": 4.8, "La": 4.19, "O": -2.52, "Sr": 2.6}}, "notes_on_the_results": {"remarks": ["1 of the 6 melts showed Bragg peaks at first, and ended amorphous only when cooled again, faster."]}, "run_times": ["r²SCAN+rVV10 relaxation, perturbation theory with a field and Allen–Feldman sums in our DFT code (102 atoms): 1,005 s on 16 vCPUs (AMD EPYC)."]}